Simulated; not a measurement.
{"formula": "Ba2Ti2F11", "space_group": "P3_221", "property": "magnetic ground state among collinear orders", "method": {"name": "r²SCAN+U (U = 1.4 eV on Ti)", "program": "dft", "known_error": "On oxides and halides with a U in our tests, it told rightly whether a magnet has a net moment or is an antiferromagnet in 158 of 184, missed measured ordered moments by 0.3 μB on average, and gave an order to 10 of 11 that really have none. Its competing phases and elements may have used any of our builds. Put on one zero, their energies agreed within 0.13 meV per atom in nine of ten, but about one magnetic run in fifty ended in another state."}, "notes": ["The moments are spins alone, and a site's is that within a sphere whose radius is about 0.4 of its atom's shortest bond.", "In our tests on five chlorides and bromides, the gap in r²SCAN with a U was up to 1.5 eV too narrow. We have tested no fluoride, whose gap may be several eV too narrow.", "A U can give moments to a compound with one d electron that really has none, as it does the metal SrVO₃, and VO₂, whose ions really pair."], "caution": "Some of these results are doubtful; see the notes after them.", "values": {"magnetic_order": "ferromagnetic", "kind_of_order_is_decided_in_this_method": false, "net_moment_μB_per_formula_unit": 1.0, "magnetisation_T": 0.053, "site_moments_μB": {"Ti": 0.37}, "list_of_orders": [{"order": "parallel spins", "energy_meV_per_magnetic_atom": 0}, {"order": "spins opposed in none of the Ti–Ti pairs at 3.98 Å, 1/3 at 4.35 Å and all at 5.30 Å", "energy_meV_per_magnetic_atom": 0.1}, {"order": "spins opposed in none of the Ti–Ti pairs at 3.98 Å, 2/3 at 4.35 Å and none at 5.30 Å", "energy_meV_per_magnetic_atom": 0.2}, {"order": "spins opposed in none of the Ti–Ti pairs at 3.98 Å, 2/3 at 4.35 Å and 2/3 at 5.30 Å", "energy_meV_per_magnetic_atom": 0.2}, {"order": "spins opposed in all of the Ti–Ti pairs at 3.98 Å, none at 4.35 Å and none at 5.30 Å", "energy_meV_per_magnetic_atom": 55}]}, "structure": {"cell": {"a": 7.178, "c": 14.833}, "sites": [["Ba", "3a", 0.1929, 0, "2/3"], ["Ba", "3b", 0.4561, 0, "1/6"], ["Ti", "6c", 0.1713, 0.3926, 0.0971], ["F", "3a", 0.7636, 0, "2/3"], ["F", "6c", 0.0129, 0.781, 0.1551], ["F", "6c", 0.0522, 0.494, 0.011], ["F", "6c", 0.1234, 0.2736, 0.5652], ["F", "6c", 0.1674, 0.5303, 0.2041], ["F", "6c", 0.2294, 0.5674, 0.407]], "relaxed_in": "r²SCAN+U (U = 1.4 eV on Ti)", "starting_structure": "a calculated one from the Alexandria database"}, "ground_state": {"method": "r²SCAN+U", "program": "dft", "energy_above_hull_meV_per_atom": 61}, "notes_on_the_results": {"notes": ["By their coarse meshes of k-points, the list's energies can be several meV off.", "The magnetic order is undecided, since the lowest states are too close to rank with confidence. One of them has opposed spins and no net moment, and the values are for another. The pairs that F bridges at over 140° are Ti–F–Ti at 3.98 Å (161°).", "This is the lowest state found from 17 collinear starts. The list's distances and energies, per Ti, are from rougher runs with fewer k-points, on the structure relaxed from parallel spins. With the full k-points, and relaxed only where that promised a gain, the best other state lies 0.1 meV per Ti higher. The list leaves out further states, from +0.3 up.", "The electrons with a U may settle in several states, and this is the lowest that a search found in this cell."]}}